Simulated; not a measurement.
{"formula": "Ga2NpF6", "space_group": "P-3m1", "property": "relaxed structure and formation energy", "method": {"name": "r²SCAN+rVV10", "program": "dft", "known_error": "On compounds of Pa to Cm in our tests, with or without rVV10, it missed over 50 measured formation enthalpies by 0.07 to 0.08 eV per atom and 147 volumes by 2.2% on average."}, "notes": ["The hull is built from a list of measured and predicted phases of these elements, in the same method. Most of those were relaxed by a learned potential and then loosely by DFT, which in a few left the potential's cell as it was.", "In our tests the cohesive energies of Th to Cm missed by up to 1 eV per atom.", "Our list of phases has no other structure of this formula, so none was compared.", "A partly filled 5f shell has several states in r²SCAN, and a calculation can end in one that is up to 0.1 eV per atom above the lowest, with another gap and another ranking of the magnetic orders.", "The moments on neptunium are the spins alone, without the orbital moment, which opposes the spin and is usually as large or larger. The real moments on neptunium, and their order, may be quite different, or they may vanish.", "Neptunium has no stable isotope, so this crystal is radioactive.", "r²SCAN+rVV10 can choose the wrong magnetic order, or give one to a crystal that really has none."], "values": {"formation_energy_eV_per_atom": -2.898, "energy_above_hull_meV_per_atom": 288, "cohesive_energy_eV_per_atom": 4.71, "band_gap_eV": 1.07, "gap_is_direct": true, "least_direct_gap_eV": 1.07, "density_g_per_cm3": 4.56, "volume_Å3_per_atom": 19.83, "magnetic_order": "antiferromagnetic", "kind_of_order_is_decided_in_this_method": true, "net_moment_μB_per_formula_unit": 0.0, "dimensions_of_bonding": 2, "is_polar": false, "nearest_neighbours_Å": {"Ga–F": 2.1, "Np–F": 2.17}, "neighbours": {"Ga": "3 F at 2.10 Å [GaF₃ trigonal pyramid]", "Np": "6 F at 2.17 Å [NpF₆ octahedron]", "F": "1 Ga at 2.10 Å and 1 Np at 2.17 Å"}, "shortest_distances_of_other_pairs_Å": {"Ga–Ga": 3.46}, "lowest_mixture_of_other_formulas": [{"formula": "GaF3", "space_group": "R-3c", "share_of_atoms": 0.444, "formation_energy_eV_per_atom": -2.944, "structure_is_from": "the Materials Project"}, {"formula": "NpF3", "space_group": "P6_3cm", "share_of_atoms": 0.444, "formation_energy_eV_per_atom": -4.224, "structure_is_by_analogy": true}, {"formula": "Ga", "share_of_atoms": 0.111}], "energy_above_that_mixture_meV_per_atom": 288}, "structure": {"cell": {"a": 5.827, "c": 6.071}, "sites": [["Ga", "2d", "1/3", "2/3", 0.4324], ["Np", "1a", 0, 0, 0], ["F", "6i", 0.1744, 0.8256, 0.2101]], "relaxed_in": "r²SCAN+rVV10", "before_relaxation": {"source": "a calculated one from the Alexandria database", "space_group": "P-3m1", "cell": {"a": 6.189, "c": 5.513}, "sites": [["Ga", "2d", "1/3", "2/3", 0.4646], ["Np", "1a", 0, 0, 0], ["F", "6i", 0.1667, 0.8333, 0.2262]]}}, "notes_on_the_results": {"notes": ["DFT reaches this structure both by itself and after a learned potential has taken the relaxation's first steps. No distortion of lower symmetry was looked for, except any that an order of spins or orbitals brings, so the crystal may be unstable against one.", "Through its 3 F, Ga shares corners with 3 Np. Through its 6 F, Np shares corners with 6 Ga.", "The strongest bonds, judged by their lengths, form layers, and the shortest contact between those is Ga–Ga at 3.46 Å.", "The formation energy is relative to α-Ga, α-Np and F₂ molecules.", "Its gap is called direct or indirect in the zone of the magnetic cell, which is twice as large as the crystal's primitive cell and folds its bands. r²SCAN puts the filled 5f levels of neptunium too high and the empty ones too low, so the real gap may be much wider than r²SCAN's, as it was by 1.5 to 2 eV in our tests of three dioxides. Spin–orbit coupling, which is left out, splits the 5f bands of neptunium, and may change the band gap markedly.", "Its bands and formation energy have no values with spin–orbit coupling, since the further runs for that didn't find the crystal's gap again, even without the coupling. In r²SCAN+rVV10 their gaps are 1.18 eV with it and none without it, on their own k-mesh."]}, "run_times": {"relaxation_and_ground_state": ["The learned potential PET-OMat, first guess at the structure, which DFT may not use (9 atoms): 8 s on 4 vCPUs (AMD EPYC).", "r²SCAN+rVV10 single point, 20 runs: from 9 s (9 atoms, 48 k-points, light settings) to 51 s (9 atoms, 100 k-points, spin-polarised, light settings) on 4 vCPUs (AMD EPYC), summing to 8.6 min.", "r²SCAN+rVV10 single point, 15 runs (spin-polarised, light settings): from 10 s (18 atoms, 75 k-points) to 2.6 min (36 atoms, 96 k-points) on 16 vCPUs (AMD EPYC), summing to 9.3 min.", "r²SCAN+rVV10 relaxation, 12 runs (spin-polarised): from 17 s (9 atoms, 4×4×4 k-mesh, 2 steps) to 2.0 h (36 atoms, 288 k-points, 8 steps) on 16 vCPUs (AMD EPYC), summing to 2.4 h.", "r²SCAN+rVV10 relaxation (9 atoms, 48 k-points, spin-polarised, 5 steps): 74 s on 4 vCPUs (AMD EPYC).", "r²SCAN+rVV10 single point with band energies, 3 runs (18 atoms, spin-polarised): from 21 s (144 k-points, bands at 8 k-points) to 28 s (144 k-points, bands at 46 k-points) on 16 vCPUs (AMD EPYC), summing to 71 s.", "r²SCAN+rVV10+SOC single point with band energies, 2 runs (18 atoms, 36 k-points): 97 s (bands at 8 k-points) and 8.0 min (with a search for the band edges over many further k-points) on 16 vCPUs (AMD EPYC).", "Together these used 45 vCPU-hours."]}}